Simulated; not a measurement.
{"formula": "Ba2RhIrN2", "space_group": "Pmmm", "property": "Mössbauer parameters", "of": {"nucleus": "193Ir"}, "method": {"name": "r²SCAN", "program": "dft", "known_error": "These runs use's own PAW data, which differ from the ground state's."}, "notes": ["Spin–orbit coupling is left out, which can move the gradients at and beside Ir. In our tests it moved some heavy elements' by next to nothing, and Bi's in Bi₂Se₃ by over half."], "caution": "The crystal's structure or ground state is in some doubt; see the notes after the results.", "values": {"sites": {"Ir": {"isomer_shift_mm_per_s": 1.97, "quadrupole_splitting_mm_per_s": -8.89, "Vzz_1e21_V_per_m2": -57.6, "asymmetry": 0.09, "Vzz_axis": "along a (towards a neighbouring N)"}}}, "structure": {"cell": {"a": 3.768, "b": 3.81, "c": 8.635}, "sites": [["Ba", "2q", 0, 0, 0.2473], ["Rh", "1f", 0.5, 0.5, 0], ["Ir", "1h", 0.5, 0.5, 0.5], ["N", "1b", 0.5, 0, 0], ["N", "1g", 0, 0.5, 0.5]], "relaxed_in": "r²SCAN", "starting_structure": "a calculated one from the Open Quantum Materials Database"}, "ground_state": {"method": "r²SCAN", "program": "dft", "energy_above_hull_meV_per_atom": 61, "magnetic_order": "none"}, "notes_on_the_results": {"notes": ["The parameters are for atoms at rest. Velocities are for the γ ray of 73 keV. The splitting has the sign of eQVzz, for the ground level's tabulated quadrupole moment Q of +751 mb (Stone, IAEA, INDC(NDS)-0833, 2021).", "By Löwdin's projections in the DFT code, Ir's d orbitals hold 7.75 electrons, and dxy + dx²−y² − (dxz + dyz)/2 − dz² is +1.02, with z along the axis of Vzz. These counts move charge from anions to cations, so they compare only between sites with like neighbours, and to about 0.03 electron. A positive imbalance makes Vzz more positive, but uneven p orbitals, which aren't counted, often outweigh it.", "The isomer shift is against Ir metal, from the density at the nucleus by a straight line that is fitted to the measured shifts of 7 sites. So few sites make the known error itself unsure, and five of them are complex ions, which we calculated in salts of our own choice.", "The remaining notes are on the crystal's structure and ground state.", "The crystal lies 61 meV per atom above another structure of this formula, one from our own calculations in space group I4/mmm."]}, "run_times": {"this_property": ["r²SCAN single point with electric field gradients (6 atoms, 3,136 k-points): 94 s on 4 vCPUs (Intel Xeon).", "r²SCAN single point with electric field gradients on a coarser k-mesh as a check (6 atoms, 1,440 k-points): 13 s on 4 vCPUs (AMD EPYC).", "r²SCAN single point (6 atoms, 648 k-points): 18 s on 4 vCPUs (AMD EPYC).", "Together these used 8.3 vCPU-minutes."]}}